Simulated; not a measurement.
{"formula": "Sr2ScGeS5", "space_group": "Cmc2_1", "property": "band gap", "method": {"name": "HSE06, without phonons or spin–orbit coupling", "program": "dft", "known_error": "In our tests HSE06 closed several narrow gaps, of up to 0.3 eV, and an optical one of 0.75 eV. A zero can also be false where the real crystal has a lower symmetry."}, "notes": ["The calculation keeps the crystal's symmetry, so it could miss a gap that needs orbitals or charges to order, or atoms to pair."], "structure": {"cell": {"a": 4.134, "b": 17.083, "c": 11.943}, "sites": [["Sr", "4a", 0, 0.1183, 0], ["Sr", "4a", 0, 0.1282, 0.3628], ["Sc", "4a", 0, 0.2088, 0.6576], ["Ge", "4a", 0, 0.4429, 0.2402], ["S", "4a", 0, 0.0485, 0.6557], ["S", "4a", 0, 0.2947, 0.0218], ["S", "4a", 0, 0.3138, 0.3069], ["S", "4a", 0, 0.3518, 0.6782], ["S", "4a", 0, 0.4994, 0.9092]], "relaxed_in": "r²SCAN", "starting_structure": "a calculated one from the Alexandria database"}, "values": {"band_gap_eV": 0.0}, "ground_state": {"method": "r²SCAN", "program": "dft", "energy_above_hull_meV_per_atom": 74, "band_gap_eV": 0.0, "magnetic_order": "none"}, "run_times": {"this_property": ["HSE06 single point with band energies (18 atoms, 60 k-points, bands at 8 k-points): 42 s on 32 vCPUs (Intel Xeon)."]}}